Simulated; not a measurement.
{"formula": "Ca3Ag", "space_group": "Pnma", "property": "relaxed structure and formation energy", "method": {"name": "r²SCAN", "program": "dft", "known_error": "On alloys and other crystals with few anions or none in our tests, it missed measured formation enthalpies by 0.05 eV per atom and volumes by 1.5% on average. Its competing phases and elements may have used any of our builds. Put on one zero, their energies agreed within 0.13 meV per atom in nine of ten, but about one magnetic run in fifty ended in another state."}, "notes": ["A learned potential took the relaxation's first steps, and DFT finished it. No distortion of lower symmetry was looked for, except any that an order of spins or orbitals brings, so the crystal may be unstable against one.", "The hull is built from a list of measured and predicted phases of these elements, in the same method. Most of those were relaxed by a learned potential and then loosely by DFT, which in a few left the potential's cell as it was.", "In our tests the cohesive energies of 22 transition metals missed by 0.4 eV per atom on average, and a compound carries its elements' errors in proportion.", "The states at the Fermi level are averaged over about 0.1 eV.", "A label such as Ca1 counts that element's sites, in the structure's order.", "The formation energy is relative to fcc Ca and fcc Ag."], "structure": {"cell": {"a": 7.923, "b": 10.096, "c": 6.877}, "sites": [["Ca", "4c", 0.0339, 0.25, 0.1384], ["Ca", "8d", 0.1771, 0.0623, 0.6611], ["Ag", "4c", 0.3806, 0.25, 0.9477]], "relaxed_in": "r²SCAN", "before_relaxation": {"source": "a calculated one from the Alexandria database", "space_group": "Pnma", "cell": {"a": 7.982, "b": 10.059, "c": 6.817}, "sites": [["Ca", "4c", 0.0326, 0.25, 0.1345], ["Ca", "8d", 0.1786, 0.0604, 0.6575], ["Ag", "4c", 0.3811, 0.25, 0.9451]]}}, "values": {"formation_energy_eV_per_atom": -0.179, "energy_above_hull_meV_per_atom": 0, "cohesive_energy_eV_per_atom": 2.46, "band_gap_eV": 0.0, "states_at_fermi_level_per_eV_per_atom": 0.91, "unenhanced_sommerfeld_coefficient_mJ_per_K2_per_mol_of_atoms": 2.14, "density_g_per_cm3": 2.75, "volume_Å3_per_atom": 34.38, "magnetic_order": "none", "dimensions_of_bonding": 3, "is_polar": false, "nearest_neighbours_Å": {"Ca–Ag": 3.04}, "neighbours": {"Ca1": "2 Ag at 3.04 and 3.10 Å (139° apart) and 8 Ca at 3.83 to 3.98 Å", "Ca2": "3 Ag (1 at 3.11, 1 at 3.17 and 1 at 3.51 Å) and 8 Ca at 3.79 to 3.98 Å", "Ag": "8 Ca at 3.04 to 3.51 Å"}, "lowest_mixture_of_other_formulas": [{"formula": "Ca5Ag2", "space_group": "C2/c", "share_of_atoms": 0.875, "formation_energy_eV_per_atom": -0.198, "structure_is_by_analogy": true}, {"formula": "Ca", "share_of_atoms": 0.125}], "energy_above_that_mixture_meV_per_atom": -5}, "notes_on_the_results": {"notes": ["Learned potentials relaxed some other structures of this formula and put them higher, and DFT didn't calculate them. The nearest are in space groups P6_3/mmc and Pm-3m, and are estimated to lie about 155 and 175 meV per atom higher.", "The relaxed crystal is itself among the listed phases, one built by analogy with a form of Ca₃Au.", "No lower state came from starting with parallel or opposed spins. The first, coarse run had moments, which died in the relaxation."]}, "run_times": {"relaxation_and_ground_state": ["The learned potential PET-MAD, first guess at the structure, which DFT may not use (16 atoms): 12 s on 4 vCPUs (AMD EPYC).", "r²SCAN single point, 2 runs (16 atoms): 22 s (72 k-points, light settings) and 52 s (24 k-points, spin-polarised) on 4 vCPUs.", "r²SCAN single point, 9 runs (16 atoms): from 10 s (160 k-points) to 37 s (72 k-points, spin-polarised, light settings) on 16 vCPUs (AMD EPYC), summing to 3.7 min.", "r²SCAN relaxation, 3 runs (16 atoms, 4 steps): from 21 s (160 k-points) to 54 s (72 k-points, spin-polarised) on 16 vCPUs (AMD EPYC), summing to 1.9 min.", "r²SCAN single point with band energies (16 atoms, 90 k-points, bands at 111 k-points): 22 s on 16 vCPUs (AMD EPYC).", "Together these used 1.7 vCPU-hours."]}}